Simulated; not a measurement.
{"formula": "RbErS2", "space_group": "R-3m", "property": "large polarons", "method": {"name": "r²SCAN+rVV10, by Fröhlich's model and Feynman's solution of it, from the band masses, the Born charges and the vibrations at Γ, with the response to a field in r²SCAN", "program": "our DFT code", "known_error": "In our tests on six simple semiconductors and halides, the electrons' coupling lay within 20% of the value that follows from measurements in five (listed by Devreese, arXiv:cond-mat/0004497) and was half of it in CuCl (whose measured phonon we took from memory), and holes, edges of d or f bands and compounds of Pb, Bi or Po weren't tested; none of those tests used our PAW files with 4f in the core."}, "notes": ["With 4f held in the core, the band edges are those of the other electrons, and the real crystal may have a 4f level between them.", "Masses are in electron masses, at the polar phonons' energy from each band edge, and α is the Fröhlich coupling. The model leaves out short-range forces, which can trap a carrier whatever its α.", "Here k is in the reciprocal vectors of the cell that is given.", "The remaining notes are on the crystal's structure and ground state.", "Er is calculated as trivalent, with its 4f electrons held in the core, so their moment and levels are left out. Its PAW file is pslibrary's, regenerated with an added f projector that was set by agreement with VASP.", "The gap in r²SCAN+rVV10 is usually too narrow, but the 4f levels that are left out, above all Pr's and Tb's, can really lie inside a wide gap, and make the real one narrower still."], "values": {"electron_frohlich_coupling": 1.92, "electron_polaron_binding_meV": 68, "electron_polaron_mass_m_e": 0.78, "hole_frohlich_coupling": 2.3, "hole_polaron_binding_meV": 82, "hole_polaron_mass_m_e": 1.3, "mean_longitudinal_polar_phonon_meV": 35}, "structure": {"cell": {"a": 3.998, "c": 22.811}, "sites": [["Rb", "3a", 0, 0, 0], ["Er", "3b", 0, 0, 0.5], ["S", "6c", 0, 0, 0.2307]], "relaxed_in": "r²SCAN+rVV10", "starting_structure": "a measured one from the Crystallography Open Database"}, "ground_state": {"method": "r²SCAN+rVV10", "program": "our DFT code", "energy_above_hull_meV_per_atom": 0, "magnetic_order_without_4f_moments": "none"}, "notes_on_the_results": {"notes": ["ε∞ is 4.49 and ε₀ is 10.8, and 1/ε∞ − 1/ε₀, as a mean over directions, is 0.128. The longitudinal polar modes that screen most lie between 29 and 37 meV.", "Electrons, at the zone-boundary point k = (0, 0.5, 1): the conductivity mass is 0.51, and α uses ⟨√m⟩² = 0.57. Summed over the polar modes, α is 1.92, and with a mean phonon of 35 meV the length √(ħ/2mω) is 13.9 Å. The polaron is bound by 68.4 meV, and its mass is 0.78. With the band's anisotropy, the coupling is taken to add to the polaron's mass as α = 2.18 would in a round band. By direction and band, the masses run from about 0.31 to 1.6 or more, so one mass stands for them only roughly.", "Holes, at Γ: the conductivity mass is 0.76, and α uses ⟨√m⟩² = 0.82, over 2 bands. Summed over the polar modes, α is 2.30, and with a mean phonon of 34 meV the length √(ħ/2mω) is 11.6 Å. The polaron is bound by 81.8 meV, and its mass is 1.3. With the band's anisotropy, the coupling is taken to add to the polaron's mass as α = 2.70 would in a round band. The bands' mixing, which is left out, would make the polaron heavier. By direction and band, the masses run from about 0.25 to 2.8 or more, so one mass stands for them only roughly."]}, "run_times": {"this_property": ["Our DFT code, r²SCAN+rVV10 finite-difference Γ-point phonons with their ground state (4 atoms, 100 k-points): 3.6 min on 4 vCPUs (AMD EPYC).", "Our DFT code, r²SCAN DFPT permittivity and Born charges with their ground state (4 atoms, 100 k-points, 240-point k-mesh for the field's response in a reduced basis, 1,920-point k-mesh for the sum of the electric susceptibility): 75 s on 4 vCPUs (Intel Xeon 6975P-C).", "Our DFT code, r²SCAN+rVV10 single point with band energies, 2 runs (4 atoms, 100 k-points): 11 s (bands at 56 k-points) and 13 s (bands at 98 k-points) on 4 vCPUs (AMD EPYC).", "Together these used 21 vCPU-minutes."]}}